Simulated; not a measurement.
{"formula": "C11H16N3O8P", "space_group": "P-1", "property": "orbital make-up of the electronic states", "method": {"name": "r²SCAN+rVV10, with Löwdin's projections of the states", "program": "our DFT code", "known_error": "In our tests on 61 crystals, our DFT code and VASP agreed within 0.05 eV on a centre and 1 point on a share nine times in ten, but another choice of orbitals often changes a share by 10 to 60% of itself, and typically moves a centre by 0.1 eV, or by 0.3 for an early metal's d and 0.7 for a metal's p."}, "notes": ["Our DFT code projects the states on free atoms' orbitals, made orthogonal by Löwdin's method, and our own script averages over energy, so counts and shares are approximate.", "A shell's centre is the mean energy of the middle 80% of its filled states, over all its element's atoms, and its marks are the means around their 10% and 90% points. Its count includes its share of the bonds, so a formally empty shell has one too.", "What a shell has below the lowest energy that is counted, as in the 2s bands of N, O and F, is left out, so its count can be short.", "Energies are from the valence-band top, and states are counted down to −12 eV. A shell may have gaps between its marks, so its centre is a mean and needn't be a level. Weight in a distant band can pull a mark far out, and the centre too.", "The shares of the highest filled and the lowest empty state are means over any states that are degenerate with them. Those within 0.3 eV can differ, since a flatter band nearby can outweigh that state.", "The rest of the states lies in shells that aren't named, such as most elements' outer s, or in no orbital, as between the atoms.", "The remaining notes are on the crystal's structure and ground state.", "In a crystal of molecules, the gap in r²SCAN+rVV10 was typically 35 to 45% narrower than by G₀W₀ in our tests."], "values": {"filled_shells": {"C 2p": {"electrons_per_atom": 2.9, "centre_eV": -4.84, "lower_mark_eV": -8.6, "upper_mark_eV": -1.7}, "H 1s": {"electrons_per_atom": 0.6, "centre_eV": -4.97, "lower_mark_eV": -8.5, "upper_mark_eV": -2.6}, "P 3p": {"electrons_per_atom": 1.9, "centre_eV": -4.23, "lower_mark_eV": -7.0, "upper_mark_eV": -2.6}, "O 2p": {"electrons_per_atom": 4.5, "centre_eV": -3.39, "lower_mark_eV": -8.2, "upper_mark_eV": -0.7}, "N 2p": {"electrons_per_atom": 1.9, "centre_eV": -7.8, "lower_mark_eV": -8.8, "upper_mark_eV": -6.4}}, "shares_within_0.3_eV_of_the_valence_band_top_percent": {"O 2p": 59, "C 2p": 37, "N 2p": 1, "H 1s": 1, "the rest": 2}, "shares_within_0.3_eV_of_the_conduction_band_bottom_percent": {"O 2p": 42, "C 2p": 29, "N 2p": 25, "the rest": 3}, "shares_of_the_highest_filled_state_percent": {"C 2p": 49, "O 2p": 48, "N 2p": 1, "the rest": 2}, "shares_of_the_lowest_empty_state_percent": {"O 2p": 40, "C 2p": 34, "N 2p": 23, "the rest": 3}}, "structure": {"cell": {"a": 8.539, "b": 9.567, "c": 9.752, "alpha": 69.07, "beta": 82.94, "gamma": 78.69}, "sites": [["C", "2i", 0.0219, 0.3436, 0.3747], ["C", "2i", 0.0457, 0.5114, 0.7026], ["C", "2i", 0.0507, 0.7331, 0.4903], ["C", "2i", 0.1851, 0.4246, 0.6508], ["C", "2i", 0.1862, 0.6627, 0.4312], ["C", "2i", 0.2438, 0.9336, 0.9529], ["C", "2i", 0.247, 0.5137, 0.5061], ["C", "2i", 0.2721, 0.7204, 0.7974], ["C", "2i", 0.4044, 0.9662, 0.2892], ["C", "2i", 0.4658, 0.2943, 0.0295], ["C", "2i", 0.4676, 0.9535, 0.6906], ["H", "2i", 0.1289, 0.2881, 0.3314], ["H", "2i", 0.1524, 0.0088, 0.8797], ["H", "2i", 0.1795, 0.799, 0.7275], ["H", "2i", 0.1885, 0.8539, 0.0478], ["H", "2i", 0.2172, 0.6419, 0.8932], ["H", "2i", 0.2426, 0.7222, 0.3261], ["H", "2i", 0.303, 0.0475, 0.2342], ["H", "2i", 0.3093, 0.9987, 0.9902], ["H", "2i", 0.3538, 0.6585, 0.7354], ["H", "2i", 0.3584, 0.901, 0.3991], ["H", "2i", 0.3687, 0.0363, 0.6325], ["H", "2i", 0.3886, 0.3619, 0.0887], ["H", "2i", 0.3947, 0.2295, 0.997], ["H", "2i", 0.4434, 0.1971, 0.7517], ["H", "2i", 0.4796, 0.6314, 0.0701], ["H", "2i", 0.4829, 0.1178, 0.3757], ["P", "2i", 0.3797, 0.8297, 0.8556], ["O", "2i", 0.0387, 0.9478, 0.2859], ["O", "2i", 0.048, 0.359, 0.9458], ["O", "2i", 0.1358, 0.0538, 0.532], ["O", "2i", 0.1816, 0.543, 0.1514], ["O", "2i", 0.2394, 0.2916, 0.7218], ["O", "2i", 0.3967, 0.3057, 0.4617], ["O", "2i", 0.4616, 0.8725, 0.204], ["O", "2i", 0.4643, 0.5257, 0.3406], ["N", "2i", 0.0193, 0.1152, 0.5903], ["N", "2i", 0.0336, 0.5629, 0.1577], ["N", "2i", 0.3781, 0.4439, 0.4323]], "relaxed_in": "r²SCAN+rVV10", "starting_structure": "a measured one from the Crystallography Open Database"}, "ground_state": {"method": "r²SCAN+rVV10", "program": "our DFT code", "energy_above_hull_meV_per_atom": 517, "magnetic_order": "none"}, "notes_on_the_results": {"notes": ["The remaining notes are on the crystal's structure and ground state.", "Its volume ends 7% smaller than in the measured structure from which it began. The calculation leaves out thermal and zero-point expansion.", "The crystal's relaxation began in space group P1 with 78 atoms in the primitive cell, and ended within 0.03 Å of the higher symmetry of space group P-1."]}, "run_times": {"this_property": ["Our DFT code, r²SCAN+rVV10 single point with density of states (78 atoms, 3×3×3 k-mesh, 294-point k-mesh for the density of states): 19 min on 16 vCPUs (Intel Xeon)."]}}